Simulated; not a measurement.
{"formula": "Rb4Ce3YSe8", "space_group": "R-3m", "property": "magnetic ordering temperature, exchange couplings and magnons", "method": {"name": "r²SCAN+rVV10 fit to collinear orders' energies, with a classical Monte Carlo", "program": "The DFT code and UppASD 6.0.2", "known_error": "Our tests had too few crystals with such spins to give its error."}, "notes": ["These values belong to the calculated collinear order, which may well not be the real one, and another order would have others.", "The Curie–Weiss temperature is much rougher than an ordering temperature, and can have the wrong sign where couplings compete.", "With the same couplings, quantum spins S would have mean-field and Curie–Weiss temperatures (S + 1)/S times as large as these classical ones.", "The remaining notes are on the crystal's structure and ground state.", "r²SCAN leaves the 4f electron of trivalent Ce at the Fermi level, which can make an insulator a metal. A partly filled 4f shell has several states in r²SCAN, and a calculation can end in one that is up to 0.1 eV per atom above the lowest.", "r²SCAN+rVV10 can choose the wrong magnetic order, or give one to a crystal that really has none."], "caution": "Some of these results are doubtful; see the notes after them.", "structure": {"cell": {"a": 8.687, "c": 23.664}, "sites": [["Rb", "3a", 0, 0, 0], ["Rb", "9e", 0.5, 0, 0], ["Ce", "9d", 0.5, 0, 0.5], ["Y", "3b", 0, 0, 0.5], ["Se", "6c", 0, 0, 0.2348], ["Se", "18h", 0.1625, 0.8375, 0.5669]], "relaxed_in": "r²SCAN+rVV10", "starting_structure": "a calculated one from the Alexandria database"}, "values": {"curie_temperature_K": null}, "ground_state": {"method": "r²SCAN+rVV10", "program": "dft", "energy_above_hull_meV_per_atom": 4, "magnetic_order": "ferrimagnetic", "kind_of_order_is_decided_in_this_method": false}, "notes_on_the_results": {"notes": ["Those differ slightly, which adds to the error of any difference between the runs, and can by itself fail a check.", "The fit is too poor for any of the figures below to be given as a value. Such a misfit comes from couplings of more than two spins, from orbitals that are filled differently in different orders, or from longer couplings than could be fitted.", "The couplings are from the energies of collinear orders, with the relaxed crystal held. 11 runs were made, in cells of up to 32 atoms, of which 1 is left out, for moments that changed their sizes or directions. The k-meshes have 18 to 50 points.", "They are fitted to E = −Σ J e·e over pairs of unit vectors, so a positive J favours parallel spins. There are 5 couplings, out to 8.7 Å, which take in those of longer bonds. Of the couplings, 4 are too small to tell from none, and taken as none. The fit misses the energies by 7.2 meV per spin, where those energies span 27 meV per spin. The spins are Ce 1.0 μB, by the orders' net moments. Spin–orbit coupling is left out, and the functional describes the f moments of Ce badly, so what follows may be far from the truth.", "The chief couplings in meV, each with the first atom's number of such neighbours: Ce–Ce +4.95 (4 at 8.69 Å).", "All of one atom's couplings add up to: Ce +19.8 meV.", "In the model this order is stable against every small turn, so no spiral, canting or other order lies lower.", "In a classical Monte Carlo (UppASD) it orders at 35 K, against 77 K in mean field. In one direction its order has next to no stiffness, since its layers or chains are hardly coupled or since couplings cancel, and a lone layer or chain of such spins never quite orders. So the Monte Carlo's figure is only an estimate: the temperature at which the order spreads across the finite sample that was simulated, or across one of its layers. Whether and where the real crystal orders would depend on its anisotropy and on quantum fluctuations, which are left out. The Curie–Weiss temperature is +77 K for these classical spins.", "Magnons, by UppASD's linear spin-wave theory without anisotropy: their band is 79 meV wide, and the long waves depend too much on distant couplings to be settled.", "The remaining notes are on the crystal's structure and ground state.", "The magnetic order is undecided, since the lowest states are too close to rank with confidence.", "Beside the open 4f shell of trivalent Ce, the gap in r²SCAN+rVV10 usually opens at the 4f levels, and one of this size was typically a third of HSE06's in our tests."]}, "run_times": {"this_property": ["r²SCAN+rVV10 single point, 10 runs (spin-polarised): from 57 s (16 atoms, 50 k-points) to 12 min (32 atoms, 25 k-points) on 16 vCPUs (Intel Xeon), summing to 47 min.", "r²SCAN+rVV10 single point (32 atoms, 18 k-points, spin-polarised): 98 s on 16 vCPUs (Intel Xeon).", "UppASD, classical Heisenberg Monte Carlo temperature scan with the model's ground state and spin waves (3 spins and 6 couplings per cell, supercells of some thousands of spins): 25 s on 16 vCPUs (Intel Xeon).", "Together these used 13 vCPU-hours."]}}